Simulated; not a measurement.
{"formula": "ZrO2", "space_group": "P2_1/c", "property": "the elastic constants, and the bulk, shear and Young's moduli", "method": {"name": "small strains, starting from the crystal as relaxed in MS2", "program": "VASP 6.6.1", "run_in": "MS2", "as_run": ["VASP strained the relaxed crystal, in MS2."], "by_quantity": ["bulk modulus: MS2, Hill's mean"], "in_general": "The cell is strained slightly along each independent direction, its atoms are relaxed, and the elastic constants are read from the stresses, in the ground state's own method and magnetic order. The moduli are Hill's means for a dense polycrystal at 0 K. They say how a perfect crystal gives at first, and nothing of when it yields or breaks. Our DFT code, VASP or ABINIT gives the forces and stresses, and our own scripts fit the constants to them. Outside our DFT code they also relax the atoms, and they correct VASP's stress for its cutoff."}, "notes": ["VASP strained the relaxed crystal, in MS2."], "structure": {"cell": {"a": 5.145, "b": 5.228, "c": 5.319, "beta": 99.44}, "sites": [["Zr", "4e", 0.2235, 0.0429, 0.2899], ["O", "4e", 0.0505, 0.7423, 0.5219], ["O", "4e", 0.43, 0.1642, 0.6577]], "relaxed_in": "MS2", "starting_structure": "a measured one from the Crystallography Open Database"}, "values": {"bulk_modulus_in_GPa": 179, "shear_modulus_in_GPa": 89, "Young's_modulus_in_GPa": 230}, "notes_on_the_results": {"notes": ["Elastic constants in GPa (atoms relaxed under strains of about 1%, x along a and y in the plane of a and b): C₁₁ = 306, C₁₂ = 170, C₁₃ = 81.4, C₂₂ = 395, C₂₃ = 156, C₃₃ = 235, C₄₄ = 83.2, C₅₅ = 86.0, C₆₆ = 128, C₁₅ = 49.6, C₂₅ = −3.1, C₃₅ = 13.2, C₄₆ = −9.8.", "A polycrystal, by Hill's mean: bulk modulus 179 GPa, shear modulus 89.3 GPa, Young's modulus 230 GPa, Poisson's ratio 0.29."]}, "run_times": {"this_calculation": ["The learned potential PET-OMat, finite-difference Hessian to precondition DFT's relaxation, 9 runs (12 atoms): 8 to 14 s each on 4 vCPUs (Intel Xeon), summing to 1.8 min.", "VASP, MS2 relaxation in a fixed cell for the elastic constants, 9 runs (12 atoms, 126 k-points): from 3.1 min (2 steps) to 11 min (7 steps) on 16 vCPUs (AMD EPYC), summing to 54 min.", "Together these used 15 vCPU-hours."]}}